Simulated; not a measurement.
{"formula": "Na2Cu4S3", "space_group": "C2/m", "property": "point defect", "of": {"defect": "Mg on Cu's site", "site": ["Cu", "4i", 0.4843, 0, 0.6178]}, "method": {"name": "DD-RSH-CAM supercell at one k-point, with the atoms held where r²SCAN left them after a search in PBEsol, and corrected for its size", "program": "VASP 6.6.1, with our DFT code for the band gap and the permittivities, and pydefect 0.10.1 for the correction", "known_error": "Seventeen donors' levels were 0.19 eV from measured ones on average, but the six deeper than 0.1 eV were 0.4 off and the worst 1.7."}, "notes": ["Only the nearest neighbours are listed, so longer bonds may be left out.", "The remaining notes are on the crystal's structure and ground state.", "r²SCAN puts Cu's and Ag's filled d levels too high, so such a compound's gap is typically 0.6 to 1.1 eV too narrow, and can close."], "caution": "Some of these results are doubtful; see the notes after them.", "structure": {"cell": {"a": 15.959, "b": 3.798, "c": 10.198, "beta": 107.92}, "sites": [["Na", "4i", 0.1688, 0, 0.3423], ["Na", "4i", 0.3122, 0, 0.1573], ["Cu", "4i", 0.0896, 0, 0.0079], ["Cu", "4i", 0.0863, 0, 0.5869], ["Cu", "4i", 0.475, 0, 0.8676], ["Cu", "4i", 0.4843, 0, 0.6178], ["S", "4i", 0.0282, 0, 0.7722], ["S", "4i", 0.3355, 0, 0.8859], ["S", "4i", 0.3509, 0, 0.4554]], "relaxed_in": "r²SCAN", "starting_structure": "a measured one from the Crystallography Open Database"}, "values": {"host_band_gap_eV": 1.17, "stable_charges": [1, 0], "further_charges_may_be_stable": true, "transition_levels": [{"charges": "+1/0", "above_valence_band_eV": null, "below_conduction_band_eV": null}]}, "ground_state": {"method": "r²SCAN", "program": "our DFT code", "energy_above_hull_meV_per_atom": 19, "magnetic_order": "none"}, "notes_on_the_results": {"notes": ["Those differ slightly, which adds to the error of any difference between the runs, and can by itself fail a check.", "Charges from +1 to −1 were calculated, in a supercell of 54 atoms whose images lie 9.8 Å apart. There, at one mean-value k-point, away from Γ, VASP relaxed twelve defect structures with PBEsol, and then, with r²SCAN, the best at each charge that the defect held. A relaxation stops, often at its first step in the second functional, once it is predicted to gain under 4 meV more in the first or 8 meV in the second, and that gain is counted. One that runs out of steps may have up to 50 meV left. The size correction (after Kumagai and Oba) uses a static permittivity of 10.3 to 16.0 by axis, from our DFT code's perturbation theory with r²SCAN. That functional gives this crystal a direct gap of only 0.13 eV, so the permittivity is a rough one, from a coarse k-mesh that avoids the points of high symmetry. Of three sites it is on the one that is lowest at a charge of +1, by 0.02 and 0.06 eV in PBEsol. Its other charges were started only there, and on another site its levels may differ. Of the four sites that Cu has, only three were calculated.", "VASP then ran DD-RSH-CAM on two of the defect's structures and on the perfect cell, with the atoms held. Those are the states that were stable in r²SCAN or might become so, and the hybrid hasn't tested any other charge. The valence-band top is the perfect cell's highest level, moved by r²SCAN's step from its k-point to the true top, and the gap of 1.2 eV is DD-RSH-CAM's by our DFT code. DD-RSH-CAM's share of exact exchange falls from 100% at short range to 11% at long range, which is the inverse of the crystal's electronic permittivity, and is half way between at 0.4 Å. In our tests DD-RSH-CAM gives Cu₂O its measured gap, but makes those of CuCl, CuBr and CuI 0.5 to 0.8 eV too wide.", "As the Fermi level rises through the gap, the defect's charge goes from +1 to 0. (+1/0) isn't settled: at a charge of 0, not every starting structure settled in the search for a distortion that traps its electron. It isn't known whether the defect can turn negative.", "Counting from the valence-band top, the study from r²SCAN's energies, in HSE06's gap of 0.8 eV, has (+1/−1) unsettled at 0.74 eV.", "At a charge of +1, it has 4 S at 2.35 to 2.55 Å and 4 Cu at 2.65 to 2.70 Å, where Cu had 3 S at 2.26 to 2.43 Å and 4 Cu at 2.59 Å."]}, "run_times": {"this_property": ["Our DFT code, r²SCAN DFPT permittivity and Born charges with their ground state (18 atoms, 120 k-points, further k-points of its own for the field's response): 3.0 min on 16 vCPUs (AMD EPYC).", "Our DFT code, RPA@r²SCAN dielectric matrix at one q-point with its ground state (18 atoms, 3 k-points, 1,227 empty bands, 150 eV screening cutoff): 23 s on 16 vCPUs (AMD EPYC).", "Our DFT code, DD-RSH-CAM single point (18 atoms, 60 k-points): 3.9 min on 16 vCPUs (AMD EPYC).", "Our DFT code, r²SCAN single point (18 atoms, 36 k-points): 15 s on 4 vCPUs (AMD EPYC).", "Our DFT code, HSE06 single point, 2 runs (18 atoms, 60 k-points): 3.0 to 3.8 min each on 16 vCPUs (AMD EPYC).", "Our DFT code, HSE06 single point with band energies (18 atoms, 60 k-points, bands at 5 k-points): 6.9 min on 16 vCPUs (AMD EPYC).", "Our DFT code, r²SCAN single point with band energies (18 atoms, 60 k-points, bands at 4 k-points): 18 s on 4 vCPUs (AMD EPYC).", "Our DFT code, r²SCAN DFPT permittivity and Born charges with their ground state (18 atoms, 36 k-points): 5.8 min on 16 vCPUs (AMD EPYC).", "Our DFT code, r²SCAN DFPT Γ-point phonons with their ground state (18 atoms, 36 k-points): 30 min on 16 vCPUs (AMD EPYC).", "pydefect, finite-size charge corrections, 14 runs: 2 to 3 s each on 4 vCPUs (AMD EPYC), summing to 33 s.", "Its runs, timed or not, include those on the perfect crystal, and the semilocal search for the defect's structures."]}}